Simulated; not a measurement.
{"formula": "Ca3Ni3Si2", "space_group": "Pnma", "property": "pair of antisites", "of": {"defect": "Ni and Si on each other's sites", "charge": 0}, "method": {"name": "r²SCAN supercell, relaxed in a fixed cell", "program": "dft", "known_error": "It wasn't checked against measurement; in our tests larger cells changed it by up to 0.52 eV, and may change it by more where the two atoms aren't neighbours or leave their sites."}, "notes": ["Two nearby atoms of unlike elements, from among Ca, Ni and Si, were exchanged in a supercell of 96 atoms that repeats every 10.0 Å, and all atoms were relaxed in the fixed cell.", "An element's sites are numbered in the order in which the structure lists them."], "caution": "Some of these results are doubtful; see the notes after them.", "values": {"energy_to_exchange_two_nearby_atoms_eV": 1.62}, "structure": {"cell": {"a": 9.207, "b": 3.921, "c": 18.062}, "sites": [["Ca", "4c", 0.1078, 0.25, 0.0703], ["Ca", "4c", 0.1241, 0.25, 0.6833], ["Ca", "4c", 0.1437, 0.25, 0.4312], ["Ni", "4c", 0.3057, 0.25, 0.8076], ["Ni", "4c", 0.3747, 0.25, 0.3142], ["Ni", "4c", 0.4437, 0.25, 0.6926], ["Si", "4c", 0.1251, 0.25, 0.2502], ["Si", "4c", 0.1246, 0.25, 0.8909]], "relaxed_in": "r²SCAN", "starting_structure": "a measured one from the Crystallography Open Database"}, "ground_state": {"method": "r²SCAN", "program": "dft", "energy_above_hull_meV_per_atom": 0, "magnetic_order": "none"}, "notes_on_the_results": {"notes": ["Those differ slightly, which adds to the error of any difference between the runs, and can by itself fail a check.", "The cheapest pair that stays exchanged is Ni1–Si2 (2.25 Å), whose exchange takes 1.62 eV.", "The mean distance to the atoms that were nearest to each site goes from 2.32 to 2.42 Å with Si on Ni1's site (2 Ni and 2 Si, which end at 2.21 to 2.53 Å) and from 2.32 to 2.49 Å with Ni on Si2's site (1 Si and 3 Ni, which end at 2.21 to 2.67 Å). The only distance that shortens by 0.4 Å or more, to under 3.6 Å, is Ni–Si, from 3.33 to 2.88 Å.", "It has a moment of 0.43 μB. A state with spin is lowest for the perfect supercell too, so its moment is unsure.", "Its cell has spin, and the perfect supercell too gains 0.33 eV by a weak, widely spread spin density, so it is set against that state. That gain is on the relaxation's coarser k-points, and either cell may have a lower pattern of spins, so it is rough. It doesn't show that the real crystal is magnetic. A learned potential (PET-OMat) gave DFT its first guesses, and found no other low minimum by pushing the atoms around this pair, leaving aside any in which it goes back. Also relaxed: Ni3–Si2 (2.25 Å), 0.03 eV higher; Ni2–Si2 (2.40 Å), 0.15 eV higher; Ni2–Si1 (2.58 Å), 0.15 eV higher; Ni2–Si1 (2.57 Å), 0.16 eV higher; Ni1–Si1 (2.31 Å), 0.39 eV higher; Ni3–Si1 (2.31 Å), 0.41 eV higher; Ca2–Ni2 (3.07 Å), 0.89 eV higher; Ca2–Ni3 (4.91 Å), 2.34 eV higher; Ca2–Ni1 (4.82 Å), 3.09 eV higher. Part of that comparison is only on the relaxation's coarser k-points. Ca3–Ni1 (3.01 Å), Ca1–Ni3 (2.99 Å), Ca2–Ni1 (2.94 Å), Ca2–Ni3 (2.95 Å), Ca2–Ni1 (2.80 Å), Ca2–Ni3 (2.79 Å), Ca1–Si2 (2.99 Å) and Ca3–Ni1 (6.31 Å) don't count, since on relaxing one of the two atoms goes back to its own site, or to another site of its element, or a like atom takes the site that it left. Further pairs were relaxed only with that potential, which puts Ca1–Si2 (3.24 Å), Ca1–Ni1 (4.82 Å), Ca3–Ni2 (3.00 Å) and 16 more higher, though it can misrank them, but can't rule out Ca2–Ni1 (4.90 Å)."]}, "run_times": {"this_property": ["The learned potential PET-OMat, relaxations of a supercell with an antisite pair, 2 runs (96 atoms): 99 s (8 defect positions) and 2.9 min (30 defect positions) on 16 vCPUs.", "r²SCAN relaxation in a fixed cell, 36 runs (96 atoms, 12 k-points): from 2.0 min (4 steps) to 27 min (spin-polarised, 4 steps) on 16 vCPUs, summing to 6.8 h.", "r²SCAN single point, 36 runs: from 70 s (32 atoms, 270 k-points) to 38 min (96 atoms, 12 k-points, spin-polarised) on 16 vCPUs, summing to 12 h.", "r²SCAN single point (32 atoms, 36 k-points): 60 s on 4 vCPUs (AMD EPYC).", "r²SCAN single point, 4 runs (96 atoms, 90 k-points, spin-polarised): 42 to 58 min each on 32 vCPUs (Intel Xeon), summing to 3.3 h.", "r²SCAN relaxation in a fixed cell, with its SCF unconverged, 2 runs (96 atoms, 12 k-points, spin-polarised, 1 step): 1.8 to 1.9 h each on 16 vCPUs (AMD EPYC).", "r²SCAN relaxation in a fixed cell, 2 runs (96 atoms, 12 k-points, spin-polarised): 3.0 h (5 steps) and 4.4 h (4 steps) on 32 vCPUs.", "r²SCAN single point, 2 runs (96 atoms, 12 k-points, spin-polarised): 19 to 34 min each on 16 vCPUs (Intel Xeon).", "r²SCAN single point (96 atoms, 12 k-points): 2.0 min on 4 vCPUs (Intel Xeon).", "Together these used 727 vCPU-hours.", "Its runs, timed or not, include those on the perfect crystal."]}}